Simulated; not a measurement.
{"film": "amorphous Ga₂O₃", "defect": "an oxygen vacancy", "method": "Plane-wave PAW DFT in VASP 6.6.1, with the potentials In_d, Ga_d_GW, Zn, O and H, at 450 eV, in a periodic amorphous cell of about 72 metal atoms, made self-consistent at the one k-point (¼, ¼, ¼). Each run begins with a rough one in PBEsol, which in a charged cell gives a BRMIX warning, as it starts from neutral atoms. Every run is a single point at a structure that r²SCAN relaxed in our DFT code, in a cell that a learned potential had quenched. A defect's structure is a minimum from a search about one site. It needn't be the lowest there, nor its charge the stable one. The cell has one defect for about 100 O, and a uniform background cancels any charge. Its O are matched to the perfect film's by the least movement, which also names any vacant site, and a distance from the defect is from the nearest of that site and its H. r²SCAN and LAK are meta-GGAs, and HSE06 is a screened hybrid. A shift is a core electron's binding energy, as XPS sees it, less its element's mean in the perfect cell. An initial-state shift has no hole, and is that of the depth of r²SCAN's 1s level, for the metals too. A shift with the hole comes from the cost in total energy of taking an electron from one atom's O 1s, In 3d, Ga 2p or Zn 2p shell and out of the cell, while the valence electrons relax, without spin, and the atoms and the other core electrons are held. That cost less the 1s level's depth is set against its mean over eight O, or two atoms of that metal, drawn at random from the perfect cell, and the difference is added to the initial-state shift. A defect's cell is aligned with the perfect one on the levels of the half of the atoms that lie furthest from the defect. The atoms described are any hydroxyl's O, the nearest metal to any H on metal and, where electrons are trapped, the nearby metal or pair of metals whose spheres gain most s electrons in r²SCAN. Beside an H, those must also match the metals that hold the electrons in our DFT code. If that leaves no O or no metal, the most changed one is added, which is that within 4 Å whose 1s level the defect moves most, up or down. In, Ga and Zn count as bonded to O within 2.65, 2.35 and 2.5 Å, and to H within 2.45, 2.2 and 2.25, and H to O within 1.3.", "film's_making": "The film is modelled by 8 cubic, periodic and stoichiometric cells of 180 atoms, with no surface and no hydrogen of their own. A learned potential cooled each from a melt, at 10 K/ps from 1,900 to 700 K, at no pressure. r²SCAN relaxed the cells to zero pressure, though a cube keeps a shear stress of about 1 GPa, and aged them: it put a vacancy (neutral, and +2) or a proton at each O, or a hydride beside each metal atom, relaxed, undid that and relaxed again, and kept any form that was over 0.04 eV lower with no O–O or metal–metal bond. A wider search can still find lower ones. A sputtered or ALD film isn't made so, and its structure may differ.", "known_errors": "An initial-state shift can have the wrong sign beside a defect: in our first 450 or so defects, r²SCAN's hole added 0.4 to 1.0 eV at a hydroxyl, and took 0.3 to 1.0 eV from a metal with trapped electrons, 0.2 ± 0.1 from a hydride's metal and 0.1 ± 0.2 from an O beside a vacancy. Beside a charged defect that was alone, with no free carriers, the shifts would be roughly 0.2 eV higher for each positive charge and lower for each negative one, which can be 100% of them, and that isn't added. The few drawn atoms leave the zero of the shifts with a hole unsure by about 0.04 eV, or 8% of a shift of 0.5 eV. In five defects' cells, a cutoff of 600 eV or four k-points moved r²SCAN's shifts by at most 0.01 eV, or 2% of their mean size. Between gases, such shifts were within about 5% of those of PySCF with all electrons, though each metal had only two or three gases. No larger cell was tried, and no second code has repeated a film.", "lab_check": "Against hydroxyls' measured O 1s shifts in eight crystalline hydroxides and oxyhydroxides, r²SCAN's were 14% (0.16 eV) off on average, mostly too small, which passes our bar of 25%. LAK's and HSE06's were 12% off. In amorphous InGaZnO₄, ZnGa₂O₄ and ZnAl₂O₄, seven separations of O 1s from a metal's line, less the same in that metal's own oxide, were 92% (0.23 eV) off in r²SCAN, which misses that bar, though the sources themselves scatter by 0.1 to 0.3 eV. The shifts of metal–metal bonds in GaSe and InSe had the right sign and were 33% too small, but are too few for a test. No shift at a vacancy or a hydride was checked.", "series": "XPS shifts: oxygen vacancies in amorphous Ga₂O₃", "cell": {"name": "cell 6, site 112", "atoms_with_no_defect": "Ga72 O108", "side_Å": 12.91, "film's_density_g/cm³": 5.26}, "charge": "0", "metals_about_the_vacant_site_in_the_perfect_film": "Ga3", "atoms_within_4_Å_of_the_defect_or_described_below,_by_their_numbers_in_this_cell,_xyz_in_Å": "the vacant site: 0.00 0.00 0.00; Ga 4: -0.56 0.38 1.19; Ga 10: -0.85 -0.74 -1.06; Ga 16: 1.78 -1.43 -0.11; O 84: 0.63 -2.01 -1.35; O 128: -0.01 0.10 -2.62; O 129: 1.90 -1.04 1.65; O 177: 0.67 1.29 2.31; O 104: -2.10 1.48 1.20; O 73: -2.49 0.17 -1.52; O 109: -1.15 -1.00 2.52; O 105: 2.77 -0.32 -1.21; O 91: -1.86 -2.44 -1.02; Ga 33: -3.21 0.59 0.09; Ga 6: 1.82 0.03 -2.79; Ga 20: 2.43 0.66 2.19; O 112: 2.32 2.61 -1.17; O 85: -0.01 2.87 -2.36; O 141: -3.48 -1.12 0.82; O 149: -0.51 3.64 0.86; Ga 24: -0.81 1.59 -3.36; Ga 51: 0.07 -2.21 3.16; Ga 39: -0.58 -3.43 -1.96", "atoms": [{"line": "O 1s of atom 109", "is": "the most changed O within 4 Å", "neighbours_(and_how_many_O_each_metal_has)": "Ga at 1.84 Å (4 O), Ga at 1.91 Å (4 O), Ga at 2.01 Å (3 O)", "from_the_defect_Å": 2.95, "in_the_perfect_film": "Ga at 1.79 Å (4 O), Ga at 1.84 Å (4 O)", "moved_from_there_Å": 0.12, "initial-state_shift_in_r²SCAN_eV": 0.56, "of_which_the_change_from_the_perfect_film_eV": 1.02, "shift_with_the_hole_eV": {"r²SCAN": 0.41, "LAK": 0.44, "HSE06": 0.41}}, {"line": "Ga 2p of atom 4", "is": "a metal with a share of the trapped electrons", "neighbours": "O at 1.89, 1.89 and 2.01 Å; nearest metal Ga at 2.53 Å", "from_the_defect_Å": 1.37, "in_the_perfect_film": "O at 1.83, 1.86, 1.86 and 1.92 Å; nearest metal Ga at 2.97 Å", "moved_from_there_Å": 0.9, "s_electrons_gained_in_r²SCAN": 0.13, "initial-state_shift_in_r²SCAN_eV": 0.22, "of_which_the_change_from_the_perfect_film_eV": 0.01, "shift_with_the_hole_eV": {"r²SCAN": -0.17, "LAK": -0.16, "HSE06": -0.17}}, {"line": "Ga 2p of atom 10", "is": "a metal with a share of the trapped electrons", "neighbours": "O at 1.93, 1.96, 1.98 and 1.98 Å; nearest metal Ga at 2.53 Å", "from_the_defect_Å": 1.55, "in_the_perfect_film": "O at 1.88, 1.90, 1.93, 1.93 and 1.96 Å; nearest metal Ga at 2.77 Å", "moved_from_there_Å": 0.37, "s_electrons_gained_in_r²SCAN": 0.06, "initial-state_shift_in_r²SCAN_eV": 0.07, "of_which_the_change_from_the_perfect_film_eV": 0.11, "shift_with_the_hole_eV": {"r²SCAN": -0.31, "LAK": -0.32, "HSE06": -0.32}}], "other_atoms_within_4_Å": {"columns": "the atom (and its neighbours), its distance from the defect in Å, its initial-state shift in r²SCAN, and the change in that from the perfect film, in eV", "rows": ["Ga 16 (4 O, was 5 O) 2.28 0.54 0.33", "O 84 (Ga3) 2.50 -0.05 0.33", "O 128 (Ga3) 2.62 0.10 -0.11", "O 129 (Ga2, was Ga3) 2.72 0.47 0.00", "O 177 (Ga3) 2.73 0.53 0.14", "O 104 (Ga3) 2.84 -0.14 -0.25", "O 73 (Ga3) 2.92 0.02 -0.17", "O 105 (Ga3) 3.04 0.87 0.28", "O 91 (Ga3) 3.24 -0.16 0.00", "Ga 33 (4 O) 3.27 0.02 -0.02", "Ga 6 (4 O) 3.34 0.11 -0.01", "Ga 20 (4 O) 3.34 0.50 0.07", "O 112 (Ga2, was Ga3) 3.68 -1.29 -0.75", "O 85 (Ga3) 3.72 -0.36 -0.62", "O 141 (Ga3) 3.75 0.16 0.12", "O 149 (Ga3) 3.78 -0.85 -0.58", "Ga 24 (4 O) 3.80 -0.34 -0.11", "Ga 51 (4 O) 3.86 0.36 0.22", "Ga 39 (5 O) 3.99 -0.04 -0.06"]}, "initial-state_shifts_in_r²SCAN_of_the_cell's_107_O": {"mean_change_from_the_perfect_film_of_the_13_within_4_Å_eV": -0.05, "greatest_eV": {"here": 1.53, "at_the_same_sites_in_the_perfect_film": 1.18}, "number_over_+0.8_eV": {"here": 4, "at_the_same_sites_in_the_perfect_film": 2}}, "mean_seconds_for_one_hole_on_16_vCPUs,_with_the_last_two_starting_from_r²SCAN's_orbitals": {"the start in PBEsol": 227, "r²SCAN": 297, "LAK": 320, "HSE06": 2197}, "run_times": ["r²SCAN ground state, with core levels and field gradients, in VASP, 2 runs (179 to 180 atoms): 595 to 647 s each on 16 vCPUs (AMD EPYC).", "single points with a core hole in r²SCAN, then LAK, then HSE06, in VASP, 3 runs (179 atoms): 2,683 to 3,457 s each on 16 vCPUs (AMD EPYC, Intel Xeon).", "LAK ground state, with core levels and field gradients, in VASP (179 atoms): 741 s on 16 vCPUs (Intel Xeon).", "HSE06 ground state, with core levels and field gradients, in VASP (179 atoms): 2,970 s on 16 vCPUs (Intel Xeon)."]}